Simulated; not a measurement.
{"material": "Pm-3m LaZn(110) on Fm-3m HfN(100)", "family": "joints between two conductors", "design": {"substrate": "HfN", "film": "LaZn", "fit": 1}, "method": "One abrupt interface between two stoichiometric slabs in vacuum, at 0 K, with the film strained to the substrate. Indices are on the axes of each space group's standard setting. Each crystal was relaxed beforehand in r²SCAN+rVV10 in VASP. The learned potential PET-MAD ranked its faces and endings, and with D3 chose the arrangement, and but for magnetic metals and some other magnets set the film's thinning and inner displacements and each slab's far face, which DFT holds as they are. r²SCAN+rVV10 in our DFT code (PAW, 480 eV, dipole correction) relaxed up to 6 Å on each side of the interface, and the same atoms of each slab alone, for up to three pairs of endings. The values are those of the pair with the highest work of separation less the cost of its two cuts, which is the potential's less what the bare slabs gain in DFT.", "check_against_measurements": {"summary": "The works were compared with published values for 30 pairs. The 6 pairs of solid elements, whose values rest on estimated surface energies, were 0.27 J/m² off (root mean square), but the 24 of a metal on a carbide, nitride or boride, mostly measured as liquid drops and then raised by 28% (the median by which the solid metals' calculated surface energies exceed their liquids' measured surface tensions), were 1.3 J/m² too high on average, and their differences hardly beat predicting none (1.15 against 1.26 J/m²). The work functions of 41 faces, nearly all of elements, were 0.31 eV off, and 0.11 eV too low on average. Works between other compounds, and the distance, are unchecked. About a fifth of the library was added after this comparison: most of its magnets, ordered alloys and semimetals, every crystal of over 24 atoms, and those with Pr, Nd or a noble gas.", "properties": {"work of separation": {"bar": "missed, with an error in a change of 1.18 J/m², against a bar of 0.45 and 1.44 for predicting no change", "least_change_taken_as_resolved": "1.45 J/m²"}, "contact potential": {"bar": "missed, with an error in a change of 0.41 eV, against a bar of 0.30 and 0.82 for predicting no change", "least_change_taken_as_resolved": "0.45 eV"}}}, "warnings": ["Nothing tests how far the two crystals would react in time, or whether this interface could be grown. Other faces, endings or oxygen contents can give very different values."], "substrate": {"formula": "HfN", "space_group": "Fm-3m", "lattice_lengths_A": [4.514, 4.514, 4.514], "face": "(100)", "cells_in_the_ending": 1, "outer_planes_before_relaxing": "HfN, HfN at 2.3 Å", "on_the_relaxed_bare_face": "each element's outermost atom lies at a depth of 0.0 Å for N and 0.2 Å for Hf", "bare_work_function_eV": 2.15}, "film": {"formula": "LaZn", "space_group": "Pm-3m", "lattice_lengths_A": [3.736, 3.736, 3.736], "face": "(110)", "cells_in_the_ending": 1, "outer_planes_before_relaxing": "LaZn, LaZn at 2.6 Å", "on_the_relaxed_bare_face": "each element's outermost atom lies at a depth of 0.0 Å for La and 0.2 Å for Zn", "note": "The lattice lengths are the unstrained crystal's, and the bare levels the strained film's.", "bare_work_function_eV": 3.11}, "fit": "3 cells of LaZn(110) on 6 of HfN(100), with [1-11] along [011], in 61.1 Å² and 102 atoms; the film is strained by +4.6% and −1.4% in the plane and −1.7% along its normal", "values": {"work_of_separation_J_per_m2": 2.07, "shortest_distance_across_A": 2.23, "contact_potential_eV": 0.96}, "standard_errors": {}, "definitions": {"work_of_separation_J_per_m2": "The energy to part the interface into two relaxed slabs, with the film still strained.", "shortest_distance_across_A": "The shortest distance between an atom of the substrate and one of the film.", "contact_potential_eV": "The film's work function less the substrate's, on the bare faces that join."}, "search": ["the learned potential PET-MAD, with D3's dispersion, relaxed 32 placings, and has a work of separation of 1.96 J/m² for this one", "HfN ends, before relaxing and in one cell of its face, in HfN, HfN at 2.3 Å", "LaZn ends, before relaxing and in one cell of its face, in LaZn, LaZn at 2.6 Å"], "other_endings": [], "bonding": "shortest distance across 2.23 Å (Zn–N, the film's atom first); contacts within 1.17 times their covalent radii and 0.7 Å of both atoms' shortest: Zn–N 3.3 per nm² at 2.23–2.25 Å, La–N 4.9 per nm² at 2.75–2.76 Å, La–Hf 6.5 per nm² at 3.40–3.45 Å", "structure": {"cell_A": [[6.384, 0.0, 0.0], [0.0, 9.576, 0.0], [0.0, 0.0, 38.4]], "symbols": "Hf N Hf N Hf N Hf N Hf N Hf N Hf N Hf N Hf N Hf N Hf N Hf N Hf N Hf N Hf N Hf N Hf N Hf N Hf N Hf N Hf N Hf N Hf N Hf N Hf N Hf N Hf N Hf N Hf N Hf N Hf N Hf N Hf N Hf N Hf N Hf N La Zn La Zn La Zn La Zn La Zn La Zn La Zn La Zn La Zn La Zn La Zn La Zn La Zn La Zn La Zn", "substrate_atoms": 72, "positions_from_the_learned_potential_A": [[1.6, 1.6, 7.32], [0.01, 9.58, 7.12], [0.0, 9.57, 9.48], [1.6, 1.6, 9.46], [1.6, 1.6, 11.73], [0.0, 0.0, 11.73], [6.38, 0.0, 13.99], [1.6, 1.6, 13.97], [1.6, 1.6, 16.24], [0.01, 0.0, 16.31], [0.02, 0.01, 18.56], [1.6, 1.6, 18.52], [1.6, 4.79, 7.32], [0.01, 3.19, 7.12], [0.0, 3.19, 9.48], [1.6, 4.79, 9.46], [1.6, 4.79, 11.73], [0.0, 3.19, 11.73], [6.38, 3.19, 13.99], [1.6, 4.79, 13.96], [1.59, 4.79, 16.2], [0.0, 3.19, 16.31], [6.36, 3.19, 18.57], [1.59, 4.81, 18.38], [1.6, 7.98, 7.32], [0.01, 6.38, 7.12], [0.0, 6.38, 9.48], [1.6, 7.98, 9.46], [1.6, 7.98, 11.73], [0.0, 6.38, 11.73], [6.38, 6.39, 13.99], [1.6, 7.98, 13.96], [1.6, 7.98, 16.2], [6.38, 6.39, 16.29], [0.0, 6.39, 18.54], [1.61, 7.97, 18.39], [4.79, 1.6, 7.32], [3.2, 9.58, 7.12], [3.19, 9.57, 9.48], [4.79, 1.6, 9.46], [4.79, 1.6, 11.73], [3.19, 0.0, 11.73], [3.19, 0.0, 13.99], [4.79, 1.6, 13.96], [4.79, 1.59, 16.2], [3.19, 0.0, 16.31], [3.22, 0.0, 18.58], [4.79, 1.6, 18.37], [4.79, 4.79, 7.32], [3.2, 3.19, 7.12], [3.19, 3.19, 9.48], [4.79, 4.79, 9.46], [4.79, 4.79, 11.73], [3.19, 3.19, 11.73], [3.19, 3.19, 13.99], [4.79, 4.79, 13.97], [4.78, 4.78, 16.24], [3.19, 3.19, 16.3], [3.17, 3.19, 18.56], [4.78, 4.77, 18.5], [4.79, 7.98, 7.32], [3.2, 6.38, 7.12], [3.19, 6.38, 9.48], [4.79, 7.98, 9.46], [4.79, 7.98, 11.73], [3.19, 6.38, 11.73], [3.2, 6.39, 13.99], [4.79, 7.98, 13.97], [4.79, 7.99, 16.24], [3.2, 6.38, 16.29], [3.19, 6.38, 18.54], [4.8, 8.0, 18.5], [3.7, 4.76, 31.28], [0.51, 4.76, 31.18], [5.81, 3.17, 28.68], [4.75, 6.36, 28.82], [3.68, 4.77, 26.15], [0.49, 4.77, 26.15], [5.86, 2.98, 23.57], [4.74, 6.38, 23.85], [4.6, 4.77, 21.26], [1.45, 4.82, 20.61], [5.83, 7.95, 31.28], [2.64, 7.95, 31.18], [1.56, 6.36, 28.68], [0.5, 9.55, 28.82], [5.81, 7.96, 26.15], [2.62, 7.96, 26.15], [1.55, 6.33, 23.41], [0.32, 9.41, 23.65], [4.98, 7.99, 21.27], [1.76, 7.95, 20.65], [1.57, 1.57, 31.28], [4.76, 1.57, 31.18], [3.69, 9.55, 28.68], [2.62, 3.17, 28.82], [1.55, 1.58, 26.15], [4.75, 1.58, 26.15], [3.48, 0.05, 23.56], [2.71, 3.33, 23.68], [1.61, 1.62, 21.32], [4.79, 1.59, 20.66]], "relaxed_positions_A": [[1.6, 1.6, 7.32], [0.01, 9.58, 7.12], [0.0, 9.57, 9.48], [1.6, 1.6, 9.46], [1.6, 1.6, 11.73], [0.0, 0.0, 11.73], [6.38, 0.0, 14.0], [1.6, 1.6, 13.97], [1.59, 1.6, 16.26], [0.0, -0.0, 16.31], [0.01, 0.0, 18.57], [1.59, 1.6, 18.52], [1.6, 4.79, 7.32], [0.01, 3.19, 7.12], [0.0, 3.19, 9.48], [1.6, 4.79, 9.46], [1.6, 4.79, 11.73], [0.0, 3.19, 11.73], [6.38, 3.19, 14.0], [1.59, 4.79, 13.96], [1.59, 4.79, 16.22], [-0.0, 3.19, 16.32], [6.36, 3.19, 18.58], [1.58, 4.81, 18.38], [1.6, 7.98, 7.32], [0.01, 6.38, 7.12], [0.0, 6.38, 9.48], [1.6, 7.98, 9.46], [1.6, 7.98, 11.73], [0.0, 6.38, 11.73], [6.38, 6.38, 14.0], [1.6, 7.98, 13.96], [1.6, 7.98, 16.22], [6.37, 6.39, 16.31], [-0.0, 6.38, 18.56], [1.61, 7.96, 18.38], [4.79, 1.6, 7.32], [3.2, 9.58, 7.12], [3.19, 9.57, 9.48], [4.79, 1.6, 9.46], [4.79, 1.6, 11.73], [3.19, 0.0, 11.73], [3.19, 0.0, 14.0], [4.79, 1.6, 13.96], [4.79, 1.6, 16.21], [3.19, -0.0, 16.32], [3.21, 0.0, 18.59], [4.79, 1.6, 18.36], [4.79, 4.79, 7.32], [3.2, 3.19, 7.12], [3.19, 3.19, 9.48], [4.79, 4.79, 9.46], [4.79, 4.79, 11.73], [3.19, 3.19, 11.73], [3.19, 3.19, 14.0], [4.79, 4.79, 13.97], [4.78, 4.78, 16.25], [3.19, 3.19, 16.31], [3.18, 3.19, 18.57], [4.78, 4.77, 18.5], [4.79, 7.98, 7.32], [3.2, 6.38, 7.12], [3.19, 6.38, 9.48], [4.79, 7.98, 9.46], [4.79, 7.98, 11.73], [3.19, 6.38, 11.73], [3.19, 6.38, 14.0], [4.79, 7.98, 13.97], [4.79, 7.98, 16.25], [3.2, 6.38, 16.31], [3.19, 6.39, 18.56], [4.8, 8.0, 18.5], [3.69, 4.76, 31.39], [0.5, 4.75, 31.29], [5.8, 3.16, 28.79], [4.74, 6.36, 28.93], [3.67, 4.77, 26.26], [0.48, 4.77, 26.26], [5.86, 2.98, 23.66], [4.73, 6.38, 23.9], [4.61, 4.74, 21.24], [1.47, 4.81, 20.61], [5.82, 7.95, 31.39], [2.63, 7.95, 31.29], [1.55, 6.35, 28.79], [0.49, 9.55, 28.93], [5.8, 7.96, 26.26], [2.61, 7.96, 26.26], [1.55, 6.33, 23.4], [0.37, 9.43, 23.7], [4.97, 8.03, 21.24], [1.73, 7.94, 20.63], [1.56, 1.56, 31.39], [4.76, 1.56, 31.29], [3.68, 9.55, 28.79], [2.62, 3.17, 28.93], [1.54, 1.57, 26.26], [4.74, 1.57, 26.26], [3.57, 0.07, 23.66], [2.73, 3.29, 23.71], [1.59, 1.6, 21.28], [4.78, 1.6, 20.65]], "largest_force_eV_per_A": 0.025}, "run_times": ["structure search with the learned potential PET-MAD and D3 (102 atoms): 128 s on 16 vCPUs (AMD EPYC).", "r²SCAN+rVV10 relaxation of a slab in our DFT code, 3 runs (30 to 102 atoms): 81 to 976 s each on 16 vCPUs (Intel Xeon).", "r²SCAN+rVV10 single point of a slab in our DFT code, 3 runs (30 to 102 atoms): 46 to 672 s each on 16 vCPUs (Intel Xeon)."]}